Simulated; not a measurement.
{"fragment": "CHCHCHO", "formula": "C3H3O", "face": "Cu(111)", "about": "Part of a network of reactions for the thermal atomic layer deposition of Cu on itself. The slab was cut from the crystal at rev-vdW-DF2's lattice (a = 3.608 Å), and is 6.2 Å thick, with its lowest 50% of atoms held. In rev-vdW-DF2's tests of this slab with Cl, CO and an adatom, a finer k-mesh than the energies' moved an energy of adsorption by up to 0.02 eV (1.4%), a wider cell (where the site was the same) by 0.03 eV (2.2%), and more held layers by 0.04 eV (3.0%), where the percentages are of those energies' mean size.", "method": "Plane-wave PAW DFT. rev-vdW-DF2 made the structures and vibrations, from starts that learned potentials proposed, and r²SCAN+rVV10, optB88-vdW and RPBE are single points on those structures. optB88-vdW is close kin to rev-vdW-DF2, so their agreement shows little, and RPBE has no dispersion, so it binds large fragments too weakly. A star marks what is adsorbed. Each fragment is alone in its cell on a clean face, where a film that grows is crowded and rough. Energies are electronic, with no zero-point energy unless they say so. The slab is Cu64, with its lowest 32 atoms held, in a cell of 0.90 nm² by 22.5 Å, with a dipole correction. Its k-mesh is 2×2 shifted for structures and 4×4 shifted for energies, which are extrapolated from a Gaussian smearing of 0.2 eV. Each energy had a search for lower electronic states. rev-vdW-DF2's also tested for a magnet, and the other methods have spin only where it found one. Free molecules and solids were relaxed in rev-vdW-DF2 too, in cells and meshes of their own, and each method has one cutoff for them and the slab. Atoms count as bonded within 1.22 times the sum of their covalent radii plus 0.1 Å, and hollows of different stacking aren't told apart. Wavenumbers are with the slab held still, so by the reduced mass the stretch of a bond to one of its atoms is too low, by up to about half where that atom is much the lighter.", "search": "The learned potential PET-MAD relaxed 112 starts, which were made by docking it at random sites. It then tried 64 changes to the lowest. Another learned potential relaxed 144 more starts. DFT relaxed 5 of the proposed structures.", "known_errors": ["Against 9 binding energies of H, O and small molecules on Ru, Rh and Ir, derived from measurements, the mean absolute error was 0.33 eV (29% of the mean size) in rev-vdW-DF2, 0.49 (43%) in r²SCAN+rVV10, 0.33 (29%) in optB88-vdW and 0.29 (25%) in RPBE. In rev-vdW-DF2, all of them were too strong. RPBE's error is mostly that of NH₃ and two alkanes, which it binds too weakly or not at all. In rev-vdW-DF2, 7 differences between them of over 0.2 eV (0.61 on average) were 25% off, and 100% had the right sign. So rev-vdW-DF2 missed our pass mark (0.2 eV and 25%, with differences under 50% off and 85% right in sign). Trends between faces are barely tested. No measured case had a halogen, a precursor or a large ligand, or was on Mo or a compound.", "A random 75 early fragments were searched again, about three times as hard and from another seed. In rev-vdW-DF2 that found a state over 0.1 eV lower (3% of a mean formation energy) in 6 of them, by at most 0.8 eV. The larger ones among them had had about 50 to 65 starts on PET-MAD, where later ones have 112."], "formation_energy_eV": {"reaction": "3 CH4(g) + H2O(g) → CHCHCHO* + 5.5 H2(g)", "rev-vdW-DF2": 4.52, "r²SCAN+rVV10": 4.74, "optB88-vdW": 4.42, "RPBE": 5.7, "range": "1.28 eV, 26% of their mean size (0.32 eV without RPBE)", "signs": "agree"}, "in_rev-vdW-DF2": {"bonded": "C to 3 Cu; O to 1 Cu", "bonds_to_the_slab_Å": {"C1–Cu(s)": [2.05, 2.05, 2.27], "O7–Cu(s)": [1.98]}, "own_bonds_Å": {"C1–H2": 1.12, "C1–C3": 1.4, "C3–H4": 1.1, "C3–C5": 1.42, "C5–H6": 1.11, "C5–O7": 1.26}, "bader_charge_e": -0.66, "bader_charges_e": {"C1": -0.38, "H2": -0.0, "C3": -0.02, "H4": 0.02, "C5": 0.8, "H6": 0.03, "O7": -1.11}, "work_function_eV": {"clean": 5.02, "with_it": 4.41}, "d_band_centre_of_the_bonded_atoms_when_clean_eV": -2.44, "largest_move_of_a_slab_atom_Å": 0.09, "wavenumbers_cm-1": "64 87 120 203 237 311 349 402 602 767 868 933 993 1227 1285 1341 1413 1498 2710 2924 3029", "poses_and_their_eV_above_it_on_the_structures_mesh": [["C to 3 Cu; O to 1 Cu", 0.0], ["C to 3 Cu; O to 1 Cu", 0.02]], "structure_Å": "C1 0.00 0.00 1.58; H2 -0.94 0.54 1.87; C3 0.62 -0.36 2.78; H4 0.14 -0.08 3.73; C5 1.84 -1.07 2.95; H6 2.15 -1.25 3.99; O7 2.61 -1.51 2.05; Cu(s) -0.13 -1.40 0.09; Cu(s) -1.41 0.82 0.00; Cu(s) 1.15 0.81 0.09; Cu(s) 2.47 -1.43 0.08"}, "run_times": ["a search for a fragment's poses with the learned potential PET-MAD (71 atoms): 466 s on 16 vCPUs (AMD EPYC).", "relaxations with a learned potential, and not DFT (71 atoms): 25 s on one shared H100.", "rev-vdW-DF2 relaxation of a slab, 6 runs (64 to 71 atoms): 33 to 220 s each on 16 vCPUs (AMD EPYC, Intel Xeon).", "rev-vdW-DF2 single point on a slab, with a search for lower electronic states, 3 runs (64 to 71 atoms): 61 to 552 s each on 16 vCPUs (AMD EPYC, Intel Xeon).", "r²SCAN+rVV10 single point on a slab, with a search for lower electronic states, 2 runs (64 to 71 atoms): 156 to 182 s each on 16 vCPUs (AMD EPYC).", "optB88-vdW single point on a slab, with a search for lower electronic states, 2 runs (64 to 71 atoms): 51 to 221 s each on 16 vCPUs (AMD EPYC, Intel Xeon).", "RPBE single point on a slab, with a search for lower electronic states, 2 runs (64 to 71 atoms): 42 to 76 s each on 16 vCPUs (AMD EPYC, Intel Xeon).", "rev-vdW-DF2 force constants of an adsorbate by finite differences in the DFT code, 2 runs (71 atoms): 359 to 399 s each on 16 vCPUs (AMD EPYC)."]}